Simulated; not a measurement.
{"title": "InCl₃(g) → InCl₂* + Cl*, at an adatom and the nearest rest atom (bare Ge and bare Ge) on Ge(111)-2×2 with adatoms", "sort": "dissociative adsorption", "process": "epitaxy on Ge from the vapour, or its doping, pretreatment or contamination", "equation": "InCl₃(g) → InCl₂* + Cl*", "surface": "Ge(111)-2×2 with adatoms: one adatom over a second-layer atom (the T4 site) and one rest atom in each 2×2 unit, as a model of the clean face's larger reconstruction. It is clean. The site is an adatom and the nearest rest atom (Ge and Ge), which are bare. In the equation, * marks a group on the surface.", "molecules": ["indium trichloride"], "series": [{"series": "dissociative adsorption, as the reaction changes (crystal: Ge; face: (111)-2×2 with adatoms; cover of the other sites: none; at an adatom and the nearest rest atom (bare Ge and bare Ge))", "what_changes": "the reaction", "here": "InCl₃(g) → InCl₂* + Cl*"}, {"series": "dissociative adsorption, as the crystal changes (reaction: InCl₃(g) → InCl₂* + Cl*; face: (111)-2×2 with adatoms; cover of the other sites: none; site: an adatom and the nearest rest atom)", "what_changes": "the crystal", "here": "Ge, at an adatom and the nearest rest atom (bare Ge and bare Ge)"}], "method": {"slab": "The slab has 8 atomic layers, and was built at the bulk's r²SCAN+rVV10 lattice constants. Its lowest two layers are held, as is the underside's ending of H. The top's reconstruction and cover were chosen, and weren't tested against others. For this record DFT relaxed all but the 36 held atoms of the slab's 111 (Ge₉₉H₁₂), in a periodic cell of 13.86 by 13.86 Å at 60° (1.66 nm²) that is 30 Å high.", "dft": "Plane-wave PAW DFT in our DFT code, with a cutoff of 510 eV (around which the plane waves fade out), a 2×2 mesh of k-points shifted from Γ by 0.5 and 0.5 of a step, Gaussian smearing of 0.02 eV and a dipole correction. Each gas is one molecule in a box, at the same cutoff. Structures were converged on r²SCAN+rVV10's own forces, to 0.03 eV/Å unless a doubt says otherwise, by our optimiser, in which a learned potential only chooses the next point. Each energy is then a single point with a search for lower electronic states, magnetic ones included. The values in HSE06-D3(BJ), rev-vdW-DF2 and RPBE are such single points on r²SCAN+rVV10's structures, and not those methods' own minima or saddles. RPBE has no dispersion term, so can put a state that dispersion binds, as it does a large adsorbed molecule, far too high.", "search": "Paths were searched with the potential PET-MAD (PET-MAD-S 1.6, learned from r²SCAN without spin), with D3(BJ) added. From 4 choices of reacting atoms it relaxed 101 poses with the bonds half made, tried to climb from 16 of them to saddles, and drove the bonds from 10 other starts, and found 11 paths, repeats included. The choices were of these sorts: InCl₂ goes to the Ge adatom and Cl to the Ge rest atom; InCl₂ goes to the Ge rest atom and Cl to the Ge adatom. One of the lowest paths was then tried in DFT. Each saddle has a negative curvature in DFT, and was followed down on both sides. A lower path, or another reaction altogether, may exist. Any barrier between the gas and the path's start wasn't searched for in DFT.", "zero_point_terms": "They are harmonic, from the vibrations of 15 atoms at and around the reacting bonds, with all the others held. Each is for r²SCAN+rVV10's own states, and needn't suit a method whose value is between others.", "warnings": "The optimiser's points go through the program's interface for dynamics, which can warn of a trajectory's energy whenever the search jumps to an unrelated structure. A real change of electronic state at a given structure shows against its single point, and is then listed as a doubt."}, "known_errors": ["This sort of step missed our check against measurements. Against 3 measured activation energies of hydrides' and HCl's sticking on Si(001) and Ge(001), with zero-point terms added and the lowest of our mechanisms for each, r²SCAN+rVV10 was off by 0.33 eV on average (98% of their mean size), and too low in each. On the same structures the error was 0.26 eV (77%) in HSE06-D3(BJ), 0.21 eV (62%) in rev-vdW-DF2, 0.19 eV (57%) in RPBE. An apparent activation energy of sticking is only a rough measure of the saddle's energy from the gas.", "In 94 random steps of this kind, a second search with two to four times the tries found a path more than 0.1 eV lower, or one with no barrier, in 6, where barriers averaged 1.0 eV. Six slower ones hadn't ended, and neither search can find a mechanism that wasn't among its routes.", "On our structures, mostly of non-metals, VASP's single points repeated 133 of r²SCAN+rVV10's barriers to 0.008 eV on average (1% of their mean size), and 159 reaction energies to 0.012 eV (1%). A finer k-mesh moved such values by under 0.01 eV on average (under 1%), and by 0.17 eV at most.", "Energies are electronic ones, extrapolated to no smearing, with no zero-point, thermal or entropy terms and no spin–orbit coupling. They hold for this slab and coverage, and the slab's size wasn't varied for this case."], "doubts": ["Some of these results are doubtful; see the notes after them."], "reacting_bonds": {"site_and_mechanism": "InCl₂ goes to the Ge rest atom and Cl to the Ge adatom", "bonds_to_form": ["In112–Ge3", "Cl113–Ge110"], "bonds_to_break": ["In112–Cl113"], "bonds_free_to_break_or_stay": ["Ge110–Ge4"]}, "outcome": "One saddle was found on the path.", "values": [{"quantity": "barrier", "definition": "The energy of the saddle less that of the path's start.", "eV": {"r²SCAN+rVV10": 0.36, "HSE06-D3(BJ)": 0.28, "rev-vdW-DF2": 0.35, "RPBE": 0.12}, "agreement": "The slab's 3 methods with dispersion span 0.08 eV, or 22% of r²SCAN+rVV10's value.", "zero_point_term_to_add_eV": {"r²SCAN+rVV10": 0.01}}, {"quantity": "saddle's energy from the gas", "definition": "The energy of the saddle less that of the reactants apart. It's negative where the saddle lies below the gas's level.", "eV": {"r²SCAN+rVV10": -1.72, "HSE06-D3(BJ)": -2.01, "rev-vdW-DF2": -1.51, "RPBE": -0.9}, "agreement": "The slab's 3 methods with dispersion agree on the sign, and span 0.50 eV, or 29% of r²SCAN+rVV10's value. RPBE, without dispersion, has the same sign as r²SCAN+rVV10.", "zero_point_term_to_add_eV": {"r²SCAN+rVV10": 0.02}}, {"quantity": "reverse barrier", "definition": "The energy of the saddle less that of the path's end.", "eV": {"r²SCAN+rVV10": 0.01, "HSE06-D3(BJ)": 0.01, "rev-vdW-DF2": 0.0, "RPBE": 0.01}, "agreement": "The slab's 3 methods with dispersion span 0.01 eV.", "zero_point_term_to_add_eV": {"r²SCAN+rVV10": 0.0}}, {"quantity": "adsorption energy", "definition": "The energy of the path's start less that of the reactants apart. It's negative where the gas binds, before it reacts. Only places near the reacting sites were searched.", "eV": {"r²SCAN+rVV10": -2.08, "HSE06-D3(BJ)": -2.3, "rev-vdW-DF2": -1.86, "RPBE": -1.02}, "agreement": "The slab's 3 methods with dispersion agree on the sign, and span 0.44 eV, or 21% of r²SCAN+rVV10's value. RPBE, without dispersion, has the same sign as r²SCAN+rVV10.", "zero_point_term_to_add_eV": {"r²SCAN+rVV10": 0.02}}, {"quantity": "reaction energy", "definition": "The energy of the path's end less that of the reactants apart. It's negative where the step releases energy. The product is the minimum in which this path ends, and may not be the lowest.", "eV": {"r²SCAN+rVV10": -1.73, "HSE06-D3(BJ)": -2.03, "rev-vdW-DF2": -1.51, "RPBE": -0.92}, "agreement": "The slab's 3 methods with dispersion agree on the sign, and span 0.52 eV, or 30% of r²SCAN+rVV10's value. RPBE, without dispersion, has the same sign as r²SCAN+rVV10.", "zero_point_term_to_add_eV": {"r²SCAN+rVV10": 0.03}}], "rate_constants": {"about": "log₁₀ of rates in s⁻¹ over one saddle at one site, by harmonic transition-state theory. Each takes its method's energies, and r²SCAN+rVV10's quantum vibrations of the atoms that the zero-point terms cover, with those under 50 cm⁻¹ raised to that. The spread is that of the methods with dispersion. It isn't the whole error, since tunnelling, other paths, anharmonic motion and the other atoms' entropy are left out. None is given where a barrier is too low for the theory, or from a molecule that the method binds by under 3kT. They haven't been checked against measurements, and aren't rates of growth or etching.", "tables": [{"of": "From the path's start over the saddle. The molecule can desorb instead, so this doesn't rank gases by how readily they react.", "rates": [{"celsius": 300, "log10_per_second": {"r²SCAN+rVV10": 9.0, "HSE06-D3(BJ)": 9.6, "rev-vdW-DF2": 9.1, "RPBE": 11.1}, "spread_in_decades": 0.6}, {"celsius": 400, "log10_per_second": {"r²SCAN+rVV10": 9.5, "HSE06-D3(BJ)": 10.0, "rev-vdW-DF2": 9.5, "RPBE": 11.2}, "spread_in_decades": 0.5}, {"celsius": 500, "log10_per_second": {"r²SCAN+rVV10": 9.8, "HSE06-D3(BJ)": 10.3, "rev-vdW-DF2": 9.9, "RPBE": 11.4}, "spread_in_decades": 0.5}]}]}, "states": {"about": "All of these are r²SCAN+rVV10's, unless a key names another method. An atom's number is its place in the cell, and a bonded neighbour is any atom within about 1.3 times the sum of the covalent radii, which at a saddle can be a mere contact. Energies count from the surface before the step, with any arriving gas far away. An imaginary wavenumber is from DFT's curvature along a direction that the optimiser's model gave, so its size is a lower limit. Bader's charges are left out where their basins were doubtful, and on a slab with covalent bonds between like atoms, where their signs can mislead. Löwdin's are on another scale, and are too positive by the electrons that their orbitals miss, as their mean shows. A slab's gap and edges are those of the whole thin slab at its k-points, surface states and underside included, so they aren't the material's own. Those points omit Γ, so they can overstate even the slab's gap, and serve only to compare states. Where a molecule has no bound empty level, its LUMO is a state of its box. The dipole is the whole cell's, and is positive where its positive end is on top.", "in_order": [{"state": "the surface before the step", "is": "a minimum", "lengths_Å": {"Ge110–Ge4": 2.63}, "bonded_neighbours_Å": {"Ge3": "Ge14 2.48, Ge17 2.48, Ge15 2.48", "Ge4": "Ge16 2.49, Ge13 2.50, Ge18 2.50, Ge110 2.63", "Ge110": "Ge16 2.59, Ge2 2.62, Ge4 2.63, Ge6 2.63"}, "loewdin_charges_e": {"Ge3": -0.09, "Ge4": 0.03, "Ge110": 0.11, "mean of all atoms": 0.03}, "gap_eV": {"r²SCAN+rVV10": 0.6, "HSE06-D3(BJ)": 0.87}, "band_edges_from_the_vacuum_eV": {"r²SCAN+rVV10": {"highest_filled": -4.81, "lowest_empty": -4.21}, "HSE06-D3(BJ)": {"highest_filled": -4.88, "lowest_empty": -4.01}}, "dipole_e_Å": -0.26}, {"state": "the arriving gas", "is": "a molecule of InCl₃", "lengths_Å": {"In112–Cl113": 2.3}, "bonded_neighbours_Å": {"In112": "Cl115 2.30, Cl114 2.30, Cl113 2.30", "Cl113": "In112 2.30"}, "loewdin_charges_e": {"In112": 1.04, "Cl113": -0.29, "mean of all atoms": 0.04}, "homo_lumo_gap_eV": {"r²SCAN+rVV10": 4.79, "HSE06-D3(BJ)": 5.73}}, {"state": "the path's start", "is": "a minimum", "energy_eV": -2.08, "lengths_Å": {"In112–Ge3": 2.6, "Cl113–Ge110": 2.79, "In112–Cl113": 2.46, "Ge110–Ge4": 2.85}, "bonded_neighbours_Å": {"Ge3": "Ge14 2.42, Ge17 2.42, Ge15 2.43, In112 2.60", "Ge4": "Ge16 2.46, Ge13 2.50, Ge18 2.50, Ge110 2.85", "Ge110": "Ge2 2.58, Ge6 2.58, Ge16 2.71, Ge4 2.85", "In112": "Cl114 2.40, Cl115 2.40, Cl113 2.46, Ge3 2.60", "Cl113": "In112 2.46"}, "loewdin_charges_e": {"Ge3": -0.11, "Ge4": 0.03, "Ge110": 0.21, "In112": 0.72, "Cl113": -0.3, "mean of all atoms": 0.03}, "gap_eV": {"r²SCAN+rVV10": 0.58, "HSE06-D3(BJ)": 0.85}, "dipole_e_Å": -1.1}, {"state": "the saddle", "is": "a saddle", "energy_eV": -1.72, "lengths_Å": {"In112–Ge3": 2.59, "Cl113–Ge110": 2.21, "In112–Cl113": 4.09, "Ge110–Ge4": 2.72}, "angles_deg": {"Cl113–In112–Ge3": 102, "In112–Cl113–Ge110": 92, "Ge4–Ge110–Cl113": 142}, "imaginary_wavenumber_per_cm": 30, "bonded_neighbours_Å": {"Ge3": "Ge14 2.43, Ge17 2.43, Ge15 2.44, In112 2.59", "Ge4": "Ge16 2.47, Ge13 2.52, Ge18 2.52, Ge110 2.72", "Ge110": "Cl113 2.21, Ge2 2.59, Ge6 2.59, Ge4 2.72, Ge16 2.86", "In112": "Cl115 2.35, Cl114 2.35, Ge3 2.59", "Cl113": "Ge110 2.21"}, "loewdin_charges_e": {"Ge3": -0.1, "Ge4": 0.02, "Ge110": 0.3, "In112": 0.73, "Cl113": -0.24, "mean of all atoms": 0.03}, "gap_eV": {"r²SCAN+rVV10": 0.54, "HSE06-D3(BJ)": 0.81}, "dipole_e_Å": -0.97}, {"state": "the path's end", "is": "a minimum", "energy_eV": -1.73, "lengths_Å": {"In112–Ge3": 2.58, "Cl113–Ge110": 2.19, "In112–Cl113": 4.97, "Ge110–Ge4": 2.64}, "bonded_neighbours_Å": {"Ge3": "Ge14 2.43, Ge17 2.43, Ge15 2.44, In112 2.58", "Ge4": "Ge16 2.47, Ge13 2.51, Ge18 2.52, Ge110 2.64", "Ge110": "Cl113 2.19, Ge6 2.61, Ge2 2.61, Ge4 2.64, Ge16 2.86", "In112": "Cl115 2.35, Cl114 2.36, Ge3 2.58", "Cl113": "Ge110 2.19"}, "loewdin_charges_e": {"Ge3": -0.09, "Ge4": 0.01, "Ge110": 0.32, "In112": 0.73, "Cl113": -0.24, "mean of all atoms": 0.03}, "gap_eV": {"r²SCAN+rVV10": 0.54, "HSE06-D3(BJ)": 0.81}, "dipole_e_Å": -0.94}]}, "structures": {"about": "Positions in Å of the reacting groups and the atoms that hold them, with the vacuum along +z. The slab is periodic in its plane, so two bonded atoms may be printed a cell apart. The minima and saddles are r²SCAN+rVV10's.", "the path's start": "Ge2 9.31 0.11 18.05; Ge3 5.79 2.00 18.22; Ge4 12.58 2.00 18.08; Ge6 9.30 3.90 18.05; Ge13 13.76 -0.13 17.53; Ge14 6.91 0.02 17.41; Ge15 3.49 2.01 17.43; Ge16 10.42 2.01 16.89; Ge17 6.91 3.99 17.41; Ge18 13.77 4.14 17.53; Ge110 10.16 2.00 19.59; In112 5.87 2.00 20.81; Cl113 8.21 2.00 21.58; Cl114 4.84 3.97 21.71; Cl115 4.84 0.03 21.71", "the saddle": "Ge2 9.35 0.16 18.09; Ge3 5.79 2.00 18.14; Ge4 12.49 2.00 18.13; Ge6 9.35 3.85 18.09; Ge13 13.73 -0.11 17.55; Ge14 6.95 -0.01 17.44; Ge15 3.46 2.01 17.44; Ge16 10.39 2.01 16.82; Ge17 6.95 4.02 17.43; Ge18 13.73 4.12 17.55; Ge110 10.25 2.01 19.68; In112 5.65 2.00 20.72; Cl113 9.60 2.01 21.79; Cl114 5.28 3.96 21.97; Cl115 5.30 0.05 21.98", "the path's end": "Ge2 9.38 0.17 18.12; Ge3 5.79 2.00 18.13; Ge4 12.50 2.00 18.11; Ge6 9.37 3.84 18.11; Ge13 13.73 -0.12 17.54; Ge14 6.97 -0.02 17.46; Ge15 3.45 2.01 17.41; Ge16 10.39 2.01 16.82; Ge17 6.96 4.02 17.46; Ge18 13.73 4.12 17.54; Ge110 10.38 2.01 19.68; In112 5.39 1.99 20.68; Cl113 10.22 2.01 21.87; Cl114 4.89 3.91 21.94; Cl115 5.02 0.04 21.95"}, "notes_on_the_results": {"doubts": ["At the saddle none of the step's own bonds is clearly forming or breaking: each is either well beyond a bond's length or little changed by the unstable mode, in which Cl113 moves most. So it's either a very loose saddle or that of another motion on the way, such as a group's turning. Values that rest on it are this path's, and a better path may lie lower."]}, "run_times": ["relaxations with the learned potential PET-MAD and D3(BJ) (111 atoms): 57 s on 8 vCPUs (AMD EPYC).", "search for the step's paths with the learned potential PET-MAD and D3(BJ) (115 atoms): 1,251 s on 16 vCPUs (AMD EPYC).", "r²SCAN+rVV10 relaxation in our DFT code, with the learned potential PET-MAD choosing the steps, 3 runs (111 to 115 atoms): 97 to 408 s each on 16 vCPUs (AMD EPYC).", "r²SCAN+rVV10 single point in our DFT code, with a search for lower electronic states, 6 runs (111 to 115 atoms): 331 to 1,270 s each on 16 vCPUs (AMD EPYC, Intel Xeon, Intel Xeon 6975P-C).", "r²SCAN+rVV10 relaxation of a molecule in our DFT code, with the learned potential PET-MAD choosing the steps (4 atoms): 26 s on 8 vCPUs (AMD EPYC).", "r²SCAN+rVV10 single point of a molecule in our DFT code, with a search for lower electronic states (4 atoms): 24 s on 8 vCPUs (AMD EPYC).", "r²SCAN+rVV10 search for saddles and their ends in our DFT code, with the learned potential PET-MAD choosing the steps (115 atoms): 1,042 s on 16 vCPUs (AMD EPYC).", "rev-vdW-DF2 single point of a molecule in our DFT code, with a search for lower electronic states (4 atoms): 22 s on 8 vCPUs (AMD EPYC).", "RPBE single point of a molecule in our DFT code, with a search for lower electronic states (4 atoms): 12 s on 8 vCPUs (AMD EPYC).", "HSE06-D3(BJ) single point of a molecule in our DFT code, with a search for lower electronic states (4 atoms): 26 s on 8 vCPUs (AMD EPYC).", "rev-vdW-DF2 single point in our DFT code, with a search for lower electronic states (111 atoms): 1,041 s on 16 vCPUs (Intel Xeon).", "RPBE single point in our DFT code, with a search for lower electronic states (111 atoms): 260 s on 16 vCPUs (AMD EPYC).", "HSE06-D3(BJ) single point in our DFT code, with a search for lower electronic states (111 atoms): 1,882 s on 32 vCPUs (Intel Xeon).", "rev-vdW-DF2 single points on 3 structures in our DFT code, with a search for lower electronic states (115 atoms): 1,642 s on 16 vCPUs (Intel Xeon).", "RPBE single points on 3 structures in our DFT code, with a search for lower electronic states (115 atoms): 920 s on 16 vCPUs (AMD EPYC).", "HSE06-D3(BJ) single points on 3 structures in our DFT code, with a search for lower electronic states (115 atoms): 118 s on one H100.", "r²SCAN+rVV10 force constants by finite differences in our DFT code, 4 runs (111 to 115 atoms): 2,016 to 7,806 s each on 16 vCPUs (AMD EPYC, Intel Xeon).", "r²SCAN+rVV10 force constants by finite differences in our DFT code (4 atoms): 139 s on 8 vCPUs (Intel Xeon)."]}